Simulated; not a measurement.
{"title": "Si₂H₆(g) → SiH₃* + SiH₃*, at the two atoms of the upper terrace's last dimer (bare Si and bare Si) on otherwise H-covered Si(001)-2×1 with rebonded SB steps", "sort": "dissociative adsorption", "process": "epitaxy on Si from the vapour, or its doping, pretreatment or contamination", "equation": "Si₂H₆(g) → SiH₃* + SiH₃*", "surface": "H-covered Si(001)-2×1 with rebonded SB steps: a strip of the top layer, three dimers long, that repeats every eight surface spacings. The steps cross its dimer rows, and the lower terrace's first atoms are bonded to their edges. Each dangling bond bears H, except at the reacting site. The site is the two atoms of the upper terrace's last dimer (Si and Si), which are bare. What it costs to uncover a site isn't counted. In the equation, * marks a group on the surface.", "molecules": ["disilane"], "series": [{"series": "dissociative adsorption, as the site changes (reaction: Si₂H₆(g) → SiH₃* + SiH₃*; crystal: Si; face: (001)-2×1 with rebonded SB steps; cover of the other sites: H)", "what_changes": "the site", "here": "at the two atoms of the upper terrace's last dimer (bare Si and bare Si)"}, {"series": "dissociative adsorption, as the reaction changes (crystal: Si; face: (001)-2×1 with rebonded SB steps; cover of the other sites: H; at the two atoms of the upper terrace's last dimer (bare Si and bare Si))", "what_changes": "the reaction", "here": "Si₂H₆(g) → SiH₃* + SiH₃*"}], "method": {"slab": "The slab has 7 atomic layers, and was built at the bulk's r²SCAN+rVV10 lattice constants. Its lowest two layers are held, as is the underside's ending of H. The top's reconstruction and cover were chosen, and weren't tested against others. For this record DFT relaxed all but the 128 held atoms of the slab's 294 (Si₂₀₄H₉₀), in a periodic cell of 15.37 by 30.75 Å at 90° (4.73 nm²) that is 27.5 Å high.", "dft": "Plane-wave PAW DFT in our DFT code, with a cutoff of 510 eV (around which the plane waves fade out), the single k-point (0.25, 0.25), Gaussian smearing of 0.02 eV and a dipole correction. Each gas is one molecule in a box, at the same cutoff. Structures were converged on r²SCAN+rVV10's own forces, to 0.03 eV/Å unless a doubt says otherwise, by our optimiser, in which a learned potential only chooses the next point. Each energy is then a single point with a search for lower electronic states, magnetic ones included. The values in HSE06-D3(BJ), rev-vdW-DF2 and RPBE are such single points on r²SCAN+rVV10's structures, and not those methods' own minima or saddles. RPBE has no dispersion term, so can put a state that dispersion binds, as it does a large adsorbed molecule, far too high.", "search": "Paths were searched with the potential PET-MAD (PET-MAD-S 1.6, learned from r²SCAN without spin), with D3(BJ) added. From 2 choices of reacting atoms it relaxed 111 poses with the bonds half made, tried to climb from 19 of them to saddles, and drove the bonds from 10 other starts, and found 12 paths, repeats included. 5 of the lowest paths were then tried in DFT. The record gives one that runs downhill from the gas if there is one, and otherwise the lowest, preferring those without side reactions. Each saddle has a negative curvature in DFT, and was followed down on both sides. A lower path, or another reaction altogether, may exist. Any barrier between the gas and the path's start wasn't searched for in DFT.", "clusters": "A value “on a cluster” is the slab's in HSE06-D3(BJ), plus the named method's less HSE06-D3(BJ)'s on H18Si11, which is cut from each structure around the reacting atoms, with H on its 12 cut bonds. A gas is its own cluster. Those runs are our DFT code's, all-electron and scalar-relativistic, with the functionals in x2c-TZVPPall with added diffuse functions, and with no counterpoise correction. CCSD(T) is on restricted Hartree–Fock orbitals, with a frozen core and frozen natural orbitals, in x2c-TZVPPall, and MP2 adds the step to x2c-QZVPPall with diffuse functions, without extrapolating. Whatever the cluster leaves out, such as most of a molecule's binding by dispersion, stays the hybrid's. As a test of the cut, the change from r²SCAN+rVV10 to HSE06-D3(BJ) in the barrier differs by 0.01 eV between cluster and slab, or 1% of that value.", "zero_point_terms": "They are harmonic, from the vibrations of 14 atoms at and around the reacting bonds, with all the others held. Each is for r²SCAN+rVV10's own states, and needn't suit a method whose value is between others."}, "known_errors": ["This sort of step missed our check against measurements. Against 3 measured activation energies of hydrides' and HCl's sticking on Si(001) and Ge(001), with zero-point terms added and the lowest of our mechanisms for each, r²SCAN+rVV10 was off by 0.33 eV on average (98% of their mean size), and too low in each. On the same structures the error was 0.26 eV (77%) in HSE06-D3(BJ), 0.21 eV (62%) in rev-vdW-DF2, 0.19 eV (57%) in RPBE. An apparent activation energy of sticking is only a rough measure of the saddle's energy from the gas.", "In 94 random steps of this kind, a second search with two to four times the tries found a path more than 0.1 eV lower, or one with no barrier, in 6, where barriers averaged 1.0 eV. Six slower ones hadn't ended, and neither search can find a mechanism that wasn't among its routes.", "On our structures, mostly of non-metals, VASP's single points repeated 133 of r²SCAN+rVV10's barriers to 0.008 eV on average (1% of their mean size), and 159 reaction energies to 0.012 eV (1%). A finer k-mesh moved such values by under 0.01 eV on average (under 1%), and by 0.17 eV at most.", "Energies are electronic ones, extrapolated to no smearing, with no zero-point, thermal or entropy terms and no spin–orbit coupling. They hold for this slab and coverage, and the slab's size wasn't varied for this case."], "reacting_bonds": {"site_and_mechanism": "SiH₃ goes to a surface Si atom and SiH₃ to the other", "bonds_to_form": ["Si295–Si3", "Si296–Si4"], "bonds_to_break": ["Si295–Si296"]}, "outcome": "One saddle was found on the path.", "values": [{"quantity": "barrier", "definition": "The energy of the saddle less that of the path's start.", "eV": {"r²SCAN+rVV10": 0.48, "CCSD(T) on a cluster": 0.66, "HSE06-D3(BJ)": 0.54, "rev-vdW-DF2": 0.49, "RPBE": 0.54, "ωB97M-V on a cluster": 0.68}, "agreement": "The slab's 3 methods with dispersion span 0.06 eV, or 13% of r²SCAN+rVV10's value.", "zero_point_term_to_add_eV": {"r²SCAN+rVV10": -0.05}}, {"quantity": "saddle's energy from the gas", "definition": "The energy of the saddle less that of the reactants apart. It's negative where the saddle lies below the gas's level.", "eV": {"r²SCAN+rVV10": 0.14, "CCSD(T) on a cluster": 0.42, "HSE06-D3(BJ)": 0.03, "rev-vdW-DF2": 0.14, "RPBE": 0.65, "ωB97M-V on a cluster": 0.22}, "agreement": "The slab's 3 methods with dispersion agree on the sign, and span 0.11 eV, or 79% of r²SCAN+rVV10's value. RPBE, without dispersion, has the same sign as r²SCAN+rVV10.", "zero_point_term_to_add_eV": {"r²SCAN+rVV10": -0.03}}, {"quantity": "reverse barrier", "definition": "The energy of the saddle less that of the path's end.", "eV": {"r²SCAN+rVV10": 2.67, "CCSD(T) on a cluster": 2.95, "HSE06-D3(BJ)": 2.74, "rev-vdW-DF2": 2.52, "RPBE": 2.54, "ωB97M-V on a cluster": 2.9}, "agreement": "The slab's 3 methods with dispersion span 0.22 eV, or 8% of r²SCAN+rVV10's value.", "zero_point_term_to_add_eV": {"r²SCAN+rVV10": -0.07}}, {"quantity": "largest rise", "definition": "Each method's own largest rise from one state to a later one, between the reactants and the products, among the states that it calculated. In r²SCAN+rVV10 it's from the path's start to the saddle.", "eV": {"r²SCAN+rVV10": 0.48, "CCSD(T) on a cluster": 0.66, "HSE06-D3(BJ)": 0.54, "rev-vdW-DF2": 0.49, "RPBE": 0.65, "ωB97M-V on a cluster": 0.68}, "agreement": "The slab's 3 methods with dispersion span 0.06 eV, or 13% of r²SCAN+rVV10's value.", "zero_point_term_to_add_eV": {"r²SCAN+rVV10": -0.05}}, {"quantity": "adsorption energy", "definition": "The energy of the path's start less that of the reactants apart. It's negative where the gas binds, before it reacts. Only places near the reacting sites were searched.", "eV": {"r²SCAN+rVV10": -0.34, "CCSD(T) on a cluster": -0.25, "HSE06-D3(BJ)": -0.51, "rev-vdW-DF2": -0.35, "RPBE": 0.11, "ωB97M-V on a cluster": -0.46}, "agreement": "The slab's 3 methods with dispersion agree on the sign, and span 0.17 eV, or 50% of r²SCAN+rVV10's value. RPBE, without dispersion, has the opposite sign to r²SCAN+rVV10.", "zero_point_term_to_add_eV": {"r²SCAN+rVV10": 0.02}}, {"quantity": "reaction energy", "definition": "The energy of the path's end less that of the reactants apart. It's negative where the step releases energy. The product is the minimum in which this path ends, and may not be the lowest.", "eV": {"r²SCAN+rVV10": -2.53, "CCSD(T) on a cluster": -2.54, "HSE06-D3(BJ)": -2.71, "rev-vdW-DF2": -2.38, "RPBE": -1.89, "ωB97M-V on a cluster": -2.68}, "agreement": "The slab's 3 methods with dispersion agree on the sign, and span 0.33 eV, or 13% of r²SCAN+rVV10's value. RPBE, without dispersion, has the same sign as r²SCAN+rVV10.", "zero_point_term_to_add_eV": {"r²SCAN+rVV10": 0.04}}], "rate_constants": {"about": "log₁₀ of rates in s⁻¹ over one saddle at one site, by harmonic transition-state theory. Each takes its method's energies, and r²SCAN+rVV10's quantum vibrations of the atoms that the zero-point terms cover, with those under 50 cm⁻¹ raised to that. The spread is that of the methods with dispersion. It isn't the whole error, since tunnelling, other paths, anharmonic motion and the other atoms' entropy are left out. None is given where a barrier is too low for the theory, or from a molecule that the method binds by under 3kT. They haven't been checked against measurements, and aren't rates of growth or etching.", "tables": [{"of": "From the gas over the saddle. It's for a free site and an ideal gas at 1 Torr, and holds while adsorbed molecules mostly desorb again. None is given where they would mostly fill the site.", "rates": [{"celsius": 400, "log10_per_second": {"r²SCAN+rVV10": 0.2, "CCSD(T) on a cluster": -1.9, "HSE06-D3(BJ)": 1.1, "rev-vdW-DF2": 0.2, "RPBE": -3.6, "ωB97M-V on a cluster": -0.4}, "spread_in_decades": 3.0}, {"celsius": 600, "log10_per_second": {"r²SCAN+rVV10": 0.6, "CCSD(T) on a cluster": -1.0, "HSE06-D3(BJ)": 1.2, "rev-vdW-DF2": 0.6, "RPBE": -2.4, "ωB97M-V on a cluster": 0.1}, "spread_in_decades": 2.2}, {"celsius": 800, "log10_per_second": {"r²SCAN+rVV10": 0.9, "CCSD(T) on a cluster": -0.5, "HSE06-D3(BJ)": 1.4, "rev-vdW-DF2": 0.8, "RPBE": -1.6, "ωB97M-V on a cluster": 0.5}, "spread_in_decades": 1.9}, {"celsius": 1000, "log10_per_second": {"r²SCAN+rVV10": 1.1, "CCSD(T) on a cluster": 0.0, "HSE06-D3(BJ)": 1.5, "rev-vdW-DF2": 1.0, "RPBE": -1.0, "ωB97M-V on a cluster": 0.7}, "spread_in_decades": 1.5}]}, {"of": "From the path's start over the saddle. The molecule can desorb instead, so this doesn't rank gases by how readily they react.", "rates": [{"celsius": 400, "log10_per_second": {"r²SCAN+rVV10": 9.0, "CCSD(T) on a cluster": 7.7, "HSE06-D3(BJ)": 8.6, "rev-vdW-DF2": 9.0, "RPBE": null, "ωB97M-V on a cluster": 7.6}, "spread_in_decades": 1.4}, {"celsius": 600, "log10_per_second": {"r²SCAN+rVV10": 9.8, "CCSD(T) on a cluster": null, "HSE06-D3(BJ)": 9.5, "rev-vdW-DF2": 9.7, "RPBE": null, "ωB97M-V on a cluster": 8.7}}, {"celsius": 800, "log10_per_second": {"r²SCAN+rVV10": 10.3, "CCSD(T) on a cluster": null, "HSE06-D3(BJ)": 10.0, "rev-vdW-DF2": 10.2, "RPBE": null, "ωB97M-V on a cluster": 9.4}}, {"celsius": 1000, "log10_per_second": {"r²SCAN+rVV10": null, "CCSD(T) on a cluster": null, "HSE06-D3(BJ)": 10.4, "rev-vdW-DF2": null, "RPBE": null, "ωB97M-V on a cluster": 9.8}}]}, {"of": "Backwards from the path's end over the saddle.", "rates": [{"celsius": 400, "log10_per_second": {"r²SCAN+rVV10": -7.7, "CCSD(T) on a cluster": -9.8, "HSE06-D3(BJ)": -8.2, "rev-vdW-DF2": -6.5, "RPBE": -6.7, "ωB97M-V on a cluster": -9.4}, "spread_in_decades": 3.3}, {"celsius": 600, "log10_per_second": {"r²SCAN+rVV10": -3.2, "CCSD(T) on a cluster": -4.8, "HSE06-D3(BJ)": -3.6, "rev-vdW-DF2": -2.3, "RPBE": -2.5, "ωB97M-V on a cluster": -4.5}, "spread_in_decades": 2.5}, {"celsius": 800, "log10_per_second": {"r²SCAN+rVV10": -0.4, "CCSD(T) on a cluster": -1.7, "HSE06-D3(BJ)": -0.7, "rev-vdW-DF2": 0.3, "RPBE": 0.2, "ωB97M-V on a cluster": -1.4}, "spread_in_decades": 2.0}, {"celsius": 1000, "log10_per_second": {"r²SCAN+rVV10": 1.6, "CCSD(T) on a cluster": 0.4, "HSE06-D3(BJ)": 1.3, "rev-vdW-DF2": 2.2, "RPBE": 2.1, "ωB97M-V on a cluster": 0.7}, "spread_in_decades": 1.8}]}]}, "notes": ["A separate search over sites and conformers found no product of this equation alone that lies more than 0.05 eV below this path's."], "states": {"about": "All of these are r²SCAN+rVV10's, unless a key names another method. An atom's number is its place in the cell, and a bonded neighbour is any atom within about 1.3 times the sum of the covalent radii, which at a saddle can be a mere contact. Energies count from the surface before the step, with any arriving gas far away. An imaginary wavenumber is from DFT's curvature along a direction that the optimiser's model gave, so its size is a lower limit. Stiff vibrations are the harmonic ones above 1300 cm⁻¹, of the atoms around the reacting bonds alone. Bader's charges are left out where their basins were doubtful, and on a slab with covalent bonds between like atoms, where their signs can mislead. Löwdin's are on another scale, and are too positive by the electrons that their orbitals miss, as their mean shows. Atoms' moments are Hirshfeld's. A slab's gap and edges are those of the whole thin slab at its k-points, surface states and underside included, so they aren't the material's own. Those points omit Γ, so they can overstate even the slab's gap, and serve only to compare states. Where a molecule has no bound empty level, its LUMO is a state of its box. The dipole is the whole cell's, and is positive where its positive end is on top.", "in_order": [{"state": "the surface before the step", "is": "a minimum", "bonded_neighbours_Å": {"Si3": "Si4 2.25, Si27 2.40, Si31 2.41", "Si4": "Si3 2.25, Si32 2.42, Si28 2.43"}, "loewdin_charges_e": {"Si3": 0.1, "Si4": -0.06, "mean of all atoms": 0.04}, "moments_muB": {"cell": 0.0, "Si4": -0.17, "Si3": 0.15}, "gap_eV": {"r²SCAN+rVV10": 0.88, "HSE06-D3(BJ)": 1.2}, "band_edges_from_the_vacuum_eV": {"r²SCAN+rVV10": {"highest_filled": -4.82, "lowest_empty": -3.94}, "HSE06-D3(BJ)": {"highest_filled": -4.94, "lowest_empty": -3.75}}, "dipole_e_Å": 0.43}, {"state": "the arriving gas", "is": "a molecule of Si₂H₆", "lengths_Å": {"Si295–Si296": 2.34}, "stiff_vibrations_per_cm": [2209, 2214, 2215, 2216, 2224, 2225], "bonded_neighbours_Å": {"Si295": "H300 1.48, H301 1.48, H302 1.48, Si296 2.34", "Si296": "H299 1.48, H298 1.48, H297 1.48, Si295 2.34"}, "loewdin_charges_e": {"Si295": 0.4, "Si296": 0.4, "mean of all atoms": 0.05}, "homo_lumo_gap_eV": {"r²SCAN+rVV10": 7.19, "HSE06-D3(BJ)": 7.45}}, {"state": "the path's start", "is": "a minimum", "energy_eV": -0.34, "lengths_Å": {"Si295–Si3": 2.99, "Si296–Si4": 3.52, "Si295–Si296": 2.34}, "stiff_vibrations_per_cm": [1762, 2160, 2182, 2216, 2249, 2255], "bonded_neighbours_Å": {"Si3": "H302 1.78, Si4 2.36, Si27 2.42, Si31 2.45", "Si4": "Si3 2.36, Si28 2.47, Si32 2.47", "Si295": "H301 1.48, H300 1.49, H302 1.57, Si296 2.34", "Si296": "H299 1.48, H298 1.48, H297 1.49, Si295 2.34"}, "loewdin_charges_e": {"Si3": 0.24, "Si4": -0.21, "Si295": 0.49, "Si296": 0.41, "mean of all atoms": 0.04}, "gap_eV": {"r²SCAN+rVV10": 0.98, "HSE06-D3(BJ)": 1.36}, "dipole_e_Å": 0.75, "other_bonds_since_the_reactants": "Si3–H302 formed"}, {"state": "the saddle", "is": "a saddle", "energy_eV": 0.14, "lengths_Å": {"Si295–Si3": 2.94, "Si296–Si4": 2.59, "Si295–Si296": 2.47}, "angles_deg": {"Si296–Si295–Si3": 93, "Si295–Si296–Si4": 79}, "imaginary_wavenumber_per_cm": 181, "stiff_vibrations_per_cm": [1555, 1963, 2034, 2066, 2156, 2184], "bonded_neighbours_Å": {"Si3": "H302 1.72, Si4 2.36, Si27 2.42, Si31 2.43", "Si4": "Si3 2.36, Si28 2.44, Si32 2.45, Si296 2.59", "Si295": "H301 1.50, H300 1.51, H302 1.62, Si296 2.47", "Si296": "H298 1.49, H297 1.51, H299 1.52, Si295 2.47, Si4 2.59"}, "loewdin_charges_e": {"Si3": 0.2, "Si4": -0.04, "Si295": 0.4, "Si296": 0.37, "mean of all atoms": 0.04}, "gap_eV": {"r²SCAN+rVV10": 0.78, "HSE06-D3(BJ)": 1.16}, "dipole_e_Å": 0.34, "other_bonds_since_the_reactants": "Si3–H302 formed"}, {"state": "the path's end", "is": "a minimum", "energy_eV": -2.53, "lengths_Å": {"Si295–Si3": 2.34, "Si296–Si4": 2.34, "Si295–Si296": 4.04}, "stiff_vibrations_per_cm": [2195, 2198, 2204, 2206, 2208, 2211], "bonded_neighbours_Å": {"Si3": "Si295 2.34, Si4 2.42, Si27 2.44, Si31 2.46", "Si4": "Si296 2.34, Si3 2.42, Si28 2.45, Si32 2.46", "Si295": "H302 1.49, H300 1.49, H301 1.49, Si3 2.34", "Si296": "H298 1.49, H297 1.49, H299 1.49, Si4 2.34"}, "loewdin_charges_e": {"Si3": 0.02, "Si4": 0.02, "Si295": 0.4, "Si296": 0.4, "mean of all atoms": 0.04}, "gap_eV": {"r²SCAN+rVV10": 1.42, "HSE06-D3(BJ)": 1.85}, "dipole_e_Å": 0.44}]}, "structures": {"about": "Positions in Å of the reacting groups and the atoms that hold them, with the vacuum along +z. The slab is periodic in its plane, so two bonded atoms may be printed a cell apart. The minima and saddles are r²SCAN+rVV10's.", "the path's start": "Si3 8.63 15.08 14.59; Si4 10.93 15.06 15.10; Si27 7.74 13.07 13.55; Si28 11.47 13.17 13.59; Si31 7.80 17.24 13.78; Si32 11.41 17.13 13.83; Si295 8.54 15.25 17.57; Si296 9.85 13.36 17.98; H297 9.23 12.63 19.12; H298 9.82 12.48 16.79; H299 11.23 13.74 18.35; H300 7.31 15.34 18.42; H301 9.19 16.57 17.52; H302 7.83 15.05 16.19", "the saddle": "Si3 8.52 15.09 14.65; Si4 10.86 15.05 14.92; Si27 7.74 13.07 13.56; Si28 11.48 13.13 13.56; Si31 7.79 17.24 13.79; Si32 11.42 17.17 13.83; Si295 9.02 15.66 17.49; Si296 11.24 14.56 17.44; H297 11.43 14.97 18.88; H298 10.86 13.12 17.43; H299 12.70 14.63 17.05; H300 7.93 15.87 18.51; H301 9.19 17.00 16.87; H302 8.17 14.92 16.33", "the path's end": "Si3 8.40 15.07 14.90; Si4 10.82 15.07 14.90; Si27 7.75 13.13 13.56; Si28 11.47 13.13 13.56; Si31 7.81 17.18 13.80; Si32 11.41 17.19 13.80; Si295 7.56 15.08 17.08; Si296 11.60 15.11 17.11; H297 11.14 16.34 17.80; H298 11.10 13.93 17.86; H299 13.08 15.08 17.12; H300 6.07 15.16 17.03; H301 8.07 16.24 17.86; H302 7.93 13.83 17.80"}, "run_times": ["relaxations with the learned potential PET-MAD and D3(BJ) (294 atoms): 118 s on 8 vCPUs (AMD EPYC).", "search for the step's paths with the learned potential PET-MAD and D3(BJ) (302 atoms): 5,208 s on 16 vCPUs (Intel Xeon).", "r²SCAN+rVV10 relaxation in our DFT code, with the learned potential PET-MAD choosing the steps, 2 runs (294 atoms): 269 to 289 s each on 16 vCPUs (AMD EPYC).", "a run of our DFT code that needed more memory, 3 runs (294 to 302 atoms): 163 to 265 s each on 16 vCPUs (AMD EPYC).", "r²SCAN+rVV10 single point in our DFT code, with a search for lower electronic states, 10 runs (294 to 302 atoms): 218 to 1,136 s each on 32 vCPUs (AMD EPYC).", "r²SCAN+rVV10 relaxation of a molecule in our DFT code, with the learned potential PET-MAD choosing the steps (8 atoms): 16 s on 8 vCPUs (AMD EPYC).", "r²SCAN+rVV10 single point of a molecule in our DFT code, with a search for lower electronic states (8 atoms): 25 s on 8 vCPUs (AMD EPYC).", "r²SCAN+rVV10 search for saddles and their ends in our DFT code, with the learned potential PET-MAD choosing the steps (302 atoms): 4,506 s on 32 vCPUs (AMD EPYC).", "r²SCAN+rVV10 relaxation in our DFT code, with the learned potential PET-MAD choosing the steps, 5 runs (302 atoms): 162 to 1,566 s each on 32 vCPUs (AMD EPYC).", "rev-vdW-DF2 single point of a molecule in our DFT code, with a search for lower electronic states (8 atoms): 11 s on 8 vCPUs (AMD EPYC).", "RPBE single point of a molecule in our DFT code, with a search for lower electronic states (8 atoms): 6 s on 8 vCPUs (AMD EPYC).", "HSE06-D3(BJ) single point of a molecule in our DFT code, with a search for lower electronic states (8 atoms): 13 s on 8 vCPUs (AMD EPYC).", "rev-vdW-DF2 single point in our DFT code, with a search for lower electronic states (294 atoms): 300 s on 32 vCPUs (AMD EPYC).", "RPBE single point in our DFT code, with a search for lower electronic states (294 atoms): 329 s on 32 vCPUs (AMD EPYC).", "HSE06-D3(BJ) single point in our DFT code, with a search for lower electronic states (294 atoms): 73 s on one H200.", "rev-vdW-DF2 single points on 3 structures in our DFT code, with a search for lower electronic states (302 atoms): 716 s on 32 vCPUs (AMD EPYC).", "RPBE single points on 3 structures in our DFT code, with a search for lower electronic states (302 atoms): 1,367 s on 16 vCPUs (Intel Xeon).", "HSE06-D3(BJ) single points on 3 structures in our DFT code, with a search for lower electronic states (302 atoms): 138 s on one H200.", "r²SCAN+rVV10 force constants by finite differences in our DFT code, 4 runs (294 to 302 atoms): 1,697 to 6,499 s each on 16 vCPUs (AMD EPYC, Intel Xeon).", "r²SCAN+rVV10 force constants by finite differences in our DFT code (8 atoms): 80 s on 8 vCPUs (AMD EPYC).", "search for the lowest product with the learned potential PET-MAD and D3(BJ) (302 atoms): 915 s on 16 vCPUs (AMD EPYC).", "single points of a molecule or a capped cluster in HSE06-D3(BJ), ωB97M-V, r²SCAN+rVV10, in a triple-zeta basis, in our DFT code, 5 runs (8 to 29 atoms): 5 to 60 s each on 8 vCPUs (AMD EPYC).", "CCSD(T) of a molecule or a capped cluster in a triple-zeta basis, with MP2 in a quadruple-zeta one, in our DFT code, 4 runs (21 to 29 atoms): 79 to 353 s each on 32 vCPUs (AMD EPYC).", "CCSD(T) of a molecule or a capped cluster in a triple-zeta basis, with MP2 in a quadruple-zeta one, in our DFT code (8 atoms): 6 s on 8 vCPUs (AMD EPYC)."]}